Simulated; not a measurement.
{"formula": "Ba3Si5", "space_group": "Cmcm", "property": "plasma frequency and Fermi velocity", "method": {"name": "r²SCAN", "program": "The DFT code and BoltzTraP2 26.3.1", "known_error": "In our tests on 28 metals, its plasma frequencies missed the measured ones by 13% in the median and were mostly too high, most of all in the magnets Fe and FeSn, at 1.7 and 2.6 times the measured."}, "notes": ["BoltzTraP2 interpolated the bands from 576 irreducible k-points. The sums over the Fermi surface are at 300 K, without spin–orbit coupling. The plasma frequency is Drude's, unscreened. All electrons are taken to have one mean free path λ, which isn't calculated. Correlations that make electrons heavier are left out."], "values": {"plasma_frequency_eV": 2.17, "rms_fermi_velocity_1e5_m_per_s": 3.37, "resistivity_times_mean_free_path_1e-16_ohm_m2": 37.1, "lowest_plasma_frequency_eV": 1.99, "highest_plasma_frequency_eV": 2.35, "resistivity_times_mean_free_path_along_best_axis_1e-16_ohm_m2": 32.5, "resistivity_times_mean_free_path_along_worst_axis_1e-16_ohm_m2": 42.3}, "structure": {"cell": {"a": 10.197, "b": 8.612, "c": 10.22}, "sites": [["Ba", "4c", 0, 0.1592, 0.25], ["Ba", "8e", 0.2881, 0, 0], ["Si", "4c", 0, 0.5832, 0.25], ["Si", "8f", 0, 0.2077, 0.5816], ["Si", "8g", 0.1711, 0.7838, 0.25]], "relaxed_in": "r²SCAN", "starting_structure": "a calculated one, made by putting other elements into a structure from the Materials Project or the Crystallography Open Database and relaxing it with the learned potential PET-OMat"}, "ground_state": {"method": "r²SCAN", "program": "dft", "energy_above_hull_meV_per_atom": 2, "magnetic_order": "none"}, "notes_on_the_results": {"notes": ["The plasma frequency is 2.35 eV along c, 2.16 along a and 1.99 along b, with a root mean square of 2.17. On their own k-mesh, these sums have 0.44 states per eV and atom at the Fermi level.", "The resistivity times λ is 32.5 × 10⁻¹⁶ Ω m² along c, 37.7 along a and 42.3 along b, with a harmonic mean of 37.1."]}, "run_times": {"this_property": ["r²SCAN single point with band energies, 7 runs (16 atoms, 108 k-points): from 11 s (bands at 42 k-points) to 25 s (bands at 320 k-points) on 16 vCPUs (AMD EPYC), summing to 2.5 min.", "BoltzTraP2, band interpolation and Boltzmann transport, 4 runs (16 atoms, 4 bands): from 3 s (42 irreducible k-points) to 5 s (576 irreducible k-points) on 4 vCPUs (AMD EPYC), summing to 15 s.", "Together these used 40 vCPU-minutes."]}}